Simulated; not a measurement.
{"formula": "TlSr2FeO5", "space_group": "Cmc2_1", "property": "magnetic ground state among collinear orders", "method": {"name": "r²SCAN+U (U = 2.5 eV on Fe)", "program": "dft", "known_error": "On oxides and halides with a U in our tests, it told rightly whether a magnet has a net moment or is an antiferromagnet in 158 of 184, missed measured ordered moments by 0.3 μB on average, and gave an order to 10 of 11 that really have none. Its competing phases and elements may have used any of our builds. Put on one zero, their energies agreed within 0.13 meV per atom in nine of ten, but about one magnetic run in fifty ended in another state."}, "notes": ["The moments are spins alone, and a site's is that within a sphere whose radius is about 0.4 of its atom's shortest bond.", "A label such as O4 counts that element's sites, in the structure's order.", "The values with spin–orbit coupling rest on a further run, with no atom moved and the spins started along c. All the others leave it out.", "In our tests on oxides, the gap in r²SCAN with a U missed measured ones by 0.5 eV on average, and was about as often too wide as too narrow."], "caution": "Some of these results are doubtful; see the notes after them.", "structure": {"cell": {"a": 3.397, "b": 14.554, "c": 10.352}, "sites": [["Tl", "4a", 0, 0.2167, 0], ["Sr", "4a", 0, 0.1172, 0.2977], ["Sr", "4a", 0, 0.1282, 0.7159], ["Fe", "4a", 0, 0.4923, 0.5265], ["O", "4a", 0, 0.0479, 0.9631], ["O", "4a", 0, 0.2876, 0.3554], ["O", "4a", 0, 0.2957, 0.6409], ["O", "4a", 0, 0.3792, -0.0078], ["O", "4a", 0, 0.5021, 0.2065]], "relaxed_in": "r²SCAN+U (U = 2.5 eV on Fe)", "starting_structure": "a calculated one from the Alexandria database"}, "values": {"magnetic_order": "antiferromagnetic", "kind_of_order_is_decided_in_this_method": true, "net_moment_μB_per_formula_unit": 0.0, "site_moments_μB": {"Fe": [3.7, -3.7], "O4": [0.17, -0.17], "O5": [0.2, -0.2]}, "with_spin_orbit": {"sizes_of_spin_moments_μB": {"Fe": 3.7, "O": {"from": 0.0, "to": 0.2}}}, "without_it_on_the_same_k_points": {"sizes_of_spin_moments_μB": {"Fe": 3.7, "O": {"from": 0.0, "to": 0.2}}}, "list_of_orders": [{"order": "the ground state's order (spins opposed in all of the Fe–Fe pairs at 3.40 Å, none at 5.19 Å and half at 7.46 Å)", "energy_meV_per_magnetic_atom": -87}, {"order": "spins opposed in all of the Fe–Fe pairs at 3.40 Å, half at 5.19 Å and half at 7.46 Å", "energy_meV_per_magnetic_atom": -86}, {"order": "spins opposed in all of the Fe–Fe pairs at 3.40 Å, all at 5.19 Å and half at 7.46 Å", "energy_meV_per_magnetic_atom": -85}, {"order": "spins opposed in half of the Fe–Fe pairs at 3.40 Å, all at 5.19 Å and 3/4 at 7.46 Å", "energy_meV_per_magnetic_atom": -45}, {"order": "parallel spins", "energy_meV_per_magnetic_atom": 0}]}, "ground_state": {"method": "r²SCAN+U", "program": "dft", "energy_above_hull_meV_per_atom": 30}, "notes_on_the_results": {"notes": ["By their coarse meshes of k-points, the list's energies can be several meV off.", "The crystal's relaxation moved far from the starting structure.", "Spins are opposed in all of the Fe–Fe pairs at 3.40 Å. The spins form alternating (110) layers, 3.3 Å apart.", "This is the lowest state found from 13 collinear starts. The list's distances and energies, per Fe, are from rougher runs with fewer k-points, on the structure relaxed from parallel spins. With the two compared states relaxed and with the full k-points, this state lies 92 meV per Fe below parallel spins. The list leaves out further states, from −44 up."]}}